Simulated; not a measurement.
{"formula": "MgCuP", "space_group": "P4/nmm", "property": "band gap under pressure", "method": {"name": "r²SCAN, from cells of slightly less and more volume with the shape and atoms relaxed, at 0 K", "program": "dft", "known_error": "In our tests of r²SCAN on nine mostly stiff crystals without moments, the gap's dE/d ln V was on average 1.0 eV from the measured one and its dE/dP 7 meV per GPa, though a soft crystal's error per GPa can be many times that."}, "caution": "Some of these results are doubtful; see the notes after them.", "structure": {"origin_choice": 2, "cell": {"a": 3.827, "c": 6.128}, "sites": [["Mg", "2c", 0.25, 0.25, 0.3325], ["Cu", "2a", 0.75, 0.25, 0], ["P", "2c", 0.25, 0.25, 0.7529]], "relaxed_in": "r²SCAN", "starting_structure": "a calculated one from the Alexandria database"}, "values": {"gap_slope_with_pressure_meV_per_GPa": 4.4, "gap_slope_with_log_volume_eV": -0.44, "least_direct_gap_slope_with_log_volume_eV": -5.8, "hydrostatic_bulk_modulus_GPa": 99.5}, "ground_state": {"method": "r²SCAN", "program": "dft", "energy_above_hull_meV_per_atom": 19, "band_gap_eV": 0.43, "magnetic_order": "none"}, "notes_on_the_results": {"notes": ["With 2% less and more volume (steps of 0.02 in ln V), and the shape and atoms relaxed, the pressure changes by +2.08 and −1.90 GPa, which is a bulk modulus of 99.5 GPa. Each 1% of volume changes a by 0.37% and c by 0.25%.", "The r²SCAN gap changes by +7 meV when squeezed and by −10 meV when stretched, so dE/d ln V is −0.44 eV and dE/dP is 4.4 meV per GPa.", "The least direct gap changes by +117 meV when squeezed and by −115 meV when stretched, so its dE/d ln V is −5.80 eV and its dE/dP is 58.3 meV per GPa.", "A slope of under 1 eV in the volume is within the method's error, so even its sign is unsure.", "The remaining notes are on the crystal's structure and ground state.", "The crystal lies 19 meV per atom above another structure of this formula, one from the Materials Project in space group Pnma.", "In r²SCAN, a gap as narrow as this crystal's is often half the real one, or less."]}, "run_times": {"this_property": ["r²SCAN relaxation in a fixed cell, 5 runs (6 atoms, 392 k-points): from 6 s (1 step) to 11 s (4 steps) on 4 vCPUs (Intel Xeon), summing to 42 s.", "r²SCAN single point with band energies, 3 runs (6 atoms, 256 k-points, bands at 45 k-points): 6 s each on 4 vCPUs (Intel Xeon), summing to 18 s.", "Together these used 4.0 vCPU-minutes."]}}